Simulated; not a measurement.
{"formula": "KCuZrS3", "space_group": "Cmcm", "property": "point defect", "of": {"defect": "Mg on Cu's site"}, "method": {"name": "r²SCAN supercell at one k-point, searched from several starting structures in PBEsol, corrected for its size, and set against HSE06's band edges", "program": "VASP 6.6.1, with our DFT code for the band edges and the permittivity, and pydefect 0.10.1 for the correction"}, "notes": ["Charges from +1 to −1 were calculated, in a supercell of 60 atoms whose images lie 9.8 Å apart. There, at one mean-value k-point, away from Γ, VASP relaxed ten defect structures with PBEsol, and then, with r²SCAN, the best at each charge that the defect held. A relaxation stops, often at its first step in the second functional, once it is predicted to gain under 4 meV more in the first or 8 meV in the second, and that gain is counted. One that runs out of steps may have up to 50 meV left. The size correction (after Kumagai and Oba) uses a static permittivity of 7 to 56 by axis.", "Only the nearest neighbours are listed, so longer bonds may be left out.", "The remaining notes are on the crystal's structure and ground state.", "r²SCAN puts Cu's and Ag's filled d levels too high, so such a compound's gap is typically 0.6 to 1.1 eV too narrow, and can close."], "caution": "Some of these results are doubtful; see the notes after them.", "structure": {"cell": {"a": 3.753, "b": 14.108, "c": 9.807}, "sites": [["K", "4c", 0, 0.2557, 0.25], ["Cu", "4c", 0, 0.5342, 0.25], ["Zr", "4a", 0, 0, 0], ["S", "4c", 0, 0.9368, 0.25], ["S", "8f", 0, 0.379, 0.5544]], "relaxed_in": "r²SCAN", "starting_structure": "a calculated one from the Materials Project"}, "values": {"host_band_gap_eV": 1.49, "stable_charges": [1, 0], "transition_levels": [{"charges": "+1/0", "above_valence_band_eV": 1.47, "below_conduction_band_eV": 0.02, "kind": "shallow donor"}], "formation_energy_with_fermi_level_at_valence_band_top_eV": {"+1": -0.51, "0": 0.96}, "formation_energy_with_fermi_level_in_mid_gap_eV": 0.23, "growth_for_these_energies": {"favours_the_defect": "most", "chemical_potentials_from_elements_at_0_K_eV": {"Mg": -1.69, "Cu": 0.0}, "in_equilibrium_with": ["elemental Cu", "solid K₂MgZr₂S₆ from Alexandria"]}}, "ground_state": {"method": "r²SCAN", "program": "our DFT code", "energy_above_hull_meV_per_atom": 0, "magnetic_order": "none"}, "notes_on_the_results": {"notes": ["Aligned by the mean electrostatic potential, HSE06's valence-band top lies 0.52 eV below r²SCAN's, and its conduction-band bottom 0.11 eV above r²SCAN's, whose gap is 0.86 eV with the supercell's settings. Unless it is said below, a deep level stays put while those edges move, so its depth changes by that edge's shift.", "The level (+1/0) is shallow: no deeper state of its electron was found by a search that began in PBEsol, and a hydrogen-like model with a calculated band mass of 0.77 free-electron masses binds it by roughly 0.015 eV.", "At a charge of +1, it has 4 S at 2.33 to 2.36 Å, where Cu had 4 S at 2.28 to 2.33 Å.", "At a charge of −1 the extra electrons spread widely from each of the search's usual starting structures that settled in PBEsol, whose conduction band lies too low. So four distorted starting structures were relaxed again at a k-point where that band lies 0.33 eV higher. None gave a settled structure with those electrons localised in the gap. A DX centre isn't ruled out.", "With the Fermi level less than 0.51 eV above the valence-band top its energy is below zero, so it would form until it had pushed the Fermi level back."], "on_the_method": {"known_error": "Twenty donors' levels were 0.15 eV from measured ones on average, but the seven deeper than 0.1 eV were 0.4 off and the worst 1.4; formation energies were 0.5 eV off for Schottky and Frenkel pairs, nearly all in halides, and a like calculation of neutral oxygen vacancies was 0.8 eV off."}}, "run_times": {"this_property": ["Our DFT code, r²SCAN single point (12 atoms, 48 k-points): 14 s on 4 vCPUs (Intel Xeon Platinum 8375C).", "Our DFT code, HSE06 single point with band energies (12 atoms, 81 k-points, bands at 2 k-points): 2.0 min on 16 vCPUs (Intel Xeon).", "Our DFT code, r²SCAN single point with band energies (12 atoms, 80 k-points, bands at 4 k-points): 18 s on 4 vCPUs (Intel Xeon).", "Our DFT code, r²SCAN DFPT Γ-point phonons, permittivity and Born charges with their ground state (12 atoms, 120 k-points, 675-point k-mesh for the density and further k-points of its own for the field's response): 2.8 min on 16 vCPUs (AMD EPYC).", "pydefect, finite-size charge corrections, 9 runs: 2 to 4 s each on 4 vCPUs (Intel Xeon), summing to 23 s.", "Its runs, timed or not, include those on the perfect crystal, and any on an element, but not those behind its hull of competing phases."]}}